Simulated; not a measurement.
{"formula": "RhIr2Cu", "space_group": "C2/m", "property": "electric field gradients and quadrupole couplings", "method": {"name": "r²SCAN", "program": "dft", "known_error": "These runs use's own PAW data, which differ from the ground state's."}, "notes": ["The gradients are for atoms at rest. Vzz is the tensor's principal value of largest size. A coupling is the size of eQVzz/h, for the isotope's tabulated quadrupole moment Q (Stone, IAEA, INDC(NDS)-0833, 2021).", "Spin–orbit coupling is left out, which can move the gradients at and beside Ir. In our tests it moved some heavy elements' by next to nothing, and Bi's in Bi₂Se₃ by over half."], "caution": "Some of these results are doubtful; see the notes after them.", "structure": {"cell": {"a": 8.812, "b": 2.699, "c": 4.628, "beta": 100.29}, "sites": [["Rh", "2a", 0, 0, 0], ["Ir", "4i", 0.2515, 0, 0.747], ["Cu", "2d", 0, 0.5, 0.5]], "relaxed_in": "r²SCAN", "starting_structure": "a calculated one from the Alexandria database"}, "values": {"sites": {"Rh": {"Vzz_1e21_V_per_m2": -6.67, "asymmetry": 0.94}, "Ir": {"Vzz_1e21_V_per_m2": 6.14, "asymmetry": 0.14, "Vzz_axis": "at 37° to its shortest bond (to Cu)", "isotope": "191Ir", "quadrupole_coupling_size_MHz": 121, "highest_NQR_line_MHz": 60.8}, "Cu": {"Vzz_1e21_V_per_m2": -0.84, "asymmetry": 0.4, "isotope": "63Cu", "quadrupole_coupling_size_MHz": 4.47, "highest_NQR_line_MHz": 2.3}}}, "ground_state": {"method": "r²SCAN", "program": "dft", "energy_above_hull_meV_per_atom": 49, "magnetic_order": "none"}, "notes_on_the_results": {"notes": ["By Löwdin's projections in the DFT code, Ir's d orbitals hold 7.92 electrons, and dxy + dx²−y² − (dxz + dyz)/2 − dz² is −0.13, with z along the axis of Vzz. These counts move charge from anions to cations, so they compare only between sites with like neighbours, and to about 0.03 electron. A positive imbalance makes Vzz more positive, but uneven p orbitals, which aren't counted, often outweigh it.", "The gradient at Ir is less sure than the known error says.", "At Rh and Cu, a coarser mesh of k-points may change the gradient by up to a quarter, or by 0.04 × 10²¹ V/m² where it is small.", "Where the asymmetry is near 1, Vzz's sign and axis say little."]}, "run_times": {"this_property": ["r²SCAN single point with electric field gradients (4 atoms, 19,000 k-points): 47 s on 16 vCPUs (Intel Xeon).", "r²SCAN single point with electric field gradients on a coarser k-mesh as a check (4 atoms, 7,776 k-points): 2.3 min on 4 vCPUs (Intel Xeon).", "r²SCAN single point (4 atoms, 3,960 k-points): 19 s on 16 vCPUs (AMD EPYC).", "Together these used 27 vCPU-minutes."]}}